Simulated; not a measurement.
{"formula": "CrAuAl2", "space_group": "P4/mmm", "property": "magnetic moments under pressure", "method": {"name": "r²SCAN, from cells of slightly less and more volume with the shape and atoms relaxed, at 0 K", "program": "dft", "known_error": "In our tests of r²SCAN on three strongly magnetic metals, the net moment's fall with pressure was within 12% of the measured one in two of them, but three times too small in YFe₂, and in 29 crystals whose d ln m/d ln V was 1 or more, another meta-GGA found no magnetic order in half, and typically differed by a factor of two in the rest."}, "notes": ["The values leave out spin–orbit coupling.", "The remaining notes are on the crystal's structure and ground state.", "r²SCAN puts the magnetic metals Cr, Fe and Co too low in energy beside many of their compounds, so one that has been made can seem unstable, most of all where that element is among its competing phases.", "r²SCAN can give a metal moments that are too large, or that the real one lacks, and can choose the wrong order."], "values": {"log_moment_slope_with_log_volume": 1.19, "hydrostatic_bulk_modulus_GPa": 120}, "structure": {"cell": {"a": 3.984, "c": 3.79}, "sites": [["Cr", "1a", 0, 0, 0], ["Au", "1c", 0.5, 0.5, 0], ["Al", "2e", 0, 0.5, 0.5]], "relaxed_in": "r²SCAN", "starting_structure": "a calculated one from the Alexandria database"}, "ground_state": {"method": "r²SCAN", "program": "dft", "energy_above_hull_meV_per_atom": 76, "magnetic_order": "antiferromagnetic"}, "notes_on_the_results": {"notes": ["With 2% less and more volume (steps of 0.02 in ln V), and the shape and atoms relaxed, in the same magnetic order, the pressure changes by +2.52 and −2.29 GPa, which is a bulk modulus of 120 GPa. Each 1% of volume changes a by 0.26% and c by 0.48%.", "The integral of the spin density's size, which is 0.90 μB per atom, changes by −2.43% when squeezed and by +2.34% when stretched, so d ln m/d ln V is 1.19."]}, "run_times": {"this_property": ["r²SCAN relaxation in a fixed cell, 8 runs (16 atoms, 392 k-points, spin-polarised): from 19 s (2 steps) to 77 s (3 steps) on 16 vCPUs, summing to 7.1 min."]}}